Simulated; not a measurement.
{"formula": "C22H16O", "space_group": "P-1", "property": "spin–orbit splittings at the band edges", "method": {"name": "r²SCAN with spin–orbit coupling", "program": "dft", "known_error": "In our tests on 11 semiconductors with no atom heavier than tellurium, r²SCAN's split-off energies were typically 5% under the measured ones (in Carrier and Wei, arXiv:cond-mat/0403409), while its gaps are usually too narrow, and its spin splittings have had only one test against measurement (Sakano et al., arXiv:1205.3005)."}, "notes": ["The bands, and so the gap, were made self-consistent with spin–orbit coupling, with no atom moved.", "The crystal has an inversion, which with time reversal keeps every level twofold, so no band's spins are split.", "Coordinates of k are in the reciprocal axes of the conventional cell.", "The remaining notes are on the crystal's structure and ground state.", "In a crystal of molecules, the gap in r²SCAN+rVV10 was typically 35 to 45% narrower than by G₀W₀ in our tests."], "values": {"r²SCAN_gap_without_the_coupling_eV": 2.11, "r²SCAN_gap_with_the_coupling_eV": 2.11, "valence_top_at": "zone-boundary point k = (0, 0.5, 0)", "conduction_bottom_at": "Γ", "valence_spin_splitting_meV": 0, "valence_spin_splitting_coefficient_α_eV_Å": 0, "conduction_spin_splitting_meV": 0, "conduction_spin_splitting_coefficient_α_eV_Å": 0}, "structure": {"cell": {"a": 6.691, "b": 10.094, "c": 11.479, "alpha": 107.86, "beta": 93.66, "gamma": 100.19}, "sites": [["C", "2i", -0.0167, 0.2255, 0.0672], ["C", "2i", 0.0437, 0.1638, 0.8549], ["C", "2i", 0.0759, 0.1499, 0.9711], ["C", "2i", 0.0809, 0.7462, 0.164], ["C", "2i", 0.1402, 0.6812, 0.9498], ["C", "2i", 0.1728, 0.6674, 0.0681], ["C", "2i", 0.2083, 0.585, 0.8438], ["C", "2i", 0.2021, 0.2471, 0.4115], ["C", "2i", 0.2129, 0.3822, 0.4047], ["C", "2i", 0.2273, 0.2294, 0.5272], ["C", "2i", 0.2439, 0.5001, 0.5121], ["C", "2i", 0.2593, 0.3451, 0.6338], ["C", "2i", 0.2641, 0.4829, 0.6292], ["C", "2i", 0.2739, 0.6065, 0.7401], ["C", "2i", 0.2543, 0.6415, 0.4986], ["C", "2i", 0.3106, 0.5745, 0.0927], ["C", "2i", 0.3177, 0.7655, 0.6113], ["C", "2i", 0.3385, 0.7475, 0.7276], ["C", "2i", 0.3747, 0.9004, 0.5992], ["C", "2i", 0.4342, 0.8658, 0.8287], ["C", "2i", 0.4643, 0.0165, 0.7003], ["C", "2i", 0.4985, 0.9975, 0.8151], ["H", "2i", 0.0101, 0.2157, 0.158], ["H", "2i", 0.1154, 0.1044, 0.7793], ["H", "2i", 0.1085, 0.736, 0.2547], ["H", "2i", 0.1726, 0.08, 0.9869], ["H", "2i", 0.1795, 0.4758, 0.8443], ["H", "2i", 0.1792, 0.1556, 0.3283], ["H", "2i", 0.1982, 0.4015, 0.317], ["H", "2i", 0.2234, 0.124, 0.5336], ["H", "2i", 0.2817, 0.3282, 0.722], ["H", "2i", 0.2633, 0.4649, 0.0303], ["H", "2i", 0.3111, 0.5729, 0.1873], ["H", "2i", 0.3527, 0.9088, 0.5076], ["H", "2i", 0.4633, 0.8517, 0.9176], ["H", "2i", 0.4676, 0.6129, 0.0782], ["H", "2i", 0.4203, 0.9136, 0.107], ["H", "2i", 0.5141, 0.1207, 0.6907], ["O", "2i", 0.2245, 0.656, 0.3968]], "relaxed_in": "r²SCAN+rVV10", "starting_structure": "a measured one from the Crystallography Open Database"}, "ground_state": {"method": "r²SCAN+rVV10", "program": "dft", "energy_above_hull_meV_per_atom": 172, "magnetic_order": "none"}, "notes_on_the_results": {"notes": ["Without the coupling, neither edge is a threefold level that lies clear of the other bands, so no split-off energy is given.", "The remaining notes are on the crystal's structure and ground state.", "Its volume ends 8% smaller than in the measured structure from which it began. The calculation leaves out thermal and zero-point expansion."]}, "run_times": {"this_property": ["r²SCAN single point, 2 runs (78 atoms): 5 s (12 k-points) and 23 s (72 k-points) on 16 vCPUs (AMD EPYC).", "r²SCAN single point with band energies, 2 runs (78 atoms, 12 k-points): 26 s (bands at 37 k-points) and 97 s (bands at 88 k-points) on 16 vCPUs.", "r²SCAN+SOC single point with band energies (78 atoms, 12 k-points, with a search for the band edges over many further k-points): 23 s on 16 vCPUs (AMD EPYC).", "Together these used 46 vCPU-minutes."]}}